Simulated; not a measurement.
{"formula": "Ca4RhPd3", "space_group": "P4/mmm", "property": "optical response and colour of a metal", "method": {"name": "r²SCAN", "program": "dft", "known_error": "In our tests on 21 metals, its reflectance near 633 nm missed the measured one by 4 percentage points in the median, but by 19 to 28 in copper, TiN and AuAl₂, and in an earlier test by 38 in VN."}, "notes": ["The spectrum is that of independent particles, without local fields or spin–orbit coupling. The free electrons' damping isn't calculated, but taken as 0.1 eV. The transitions between bands are smeared by 0.1 eV, and their lifetimes, which would smooth peaks and dips, are left out.", "A reflectance is a flat surface's at normal incidence, and the colour is that of its mirror reflection in daylight. They and ε are means over polarisations. The film is free-standing and has that mean ε, and the sunlight is AM1.5G. The sphere is far smaller than the wavelength, and a value for a range is a mean over photon energy.", "The lowest plasmon is taken as the first energy at which ε₁ rises through zero with an ε₂ under 2, or under 5 if that zero is sharp. The strongest peak of energy loss can lie far higher. Over 8 eV ε₁ often grazes zero, so the plasmon can be many eV wide, and another zero could have counted. Its energy hasn't been tested against measurement."], "values": {"unscreened_plasma_energy_of_free_electrons_eV": 4.15, "least_unscreened_plasma_energy_over_polarisations_eV": 4.02, "polarisation_of_plasmon_and_onset": "none, as they are those of the mean ε", "lowest_plasmon_eV": 9.85, "interband_onset_eV": null, "reflectance_percent": {"450 nm": 53, "550 nm": 63, "633 nm": 71, "650 nm": 72}, "permittivity_at_633_nm": {"ε1": -11, "ε2": 8.9}, "interband_ε2": {"0.5 eV": 91, "0.75 eV": 43, "1 eV": 37, "1.25 eV": 25, "1.5 eV": 16, "2 eV": 8.2, "3 eV": 4.8, "5 eV": 3.1}, "plasmonic_quality_−ε1/ε2_at_633_nm": 1.2, "colour_CIELAB": {"L*": 84, "a*": 2, "b*": 10, "C*": 11}, "sunlight_absorbed_by_an_opaque_piece_percent": 32, "daylight_through_a_10_nm_film_percent": 45, "width_of_hyperbolic_range_eV": 0.0, "absorption_of_a_small_sphere_in_water_um2_per_um3": {"400 to 700 nm": 38, "700 to 1350 nm": 4.7}, "mean_interband_ε2_from_800_to_2500_nm": 36}, "structure": {"cell": {"a": 4.92, "c": 6.919}, "sites": [["Ca", "4i", 0, 0.5, 0.247], ["Rh", "1a", 0, 0, 0], ["Pd", "1b", 0, 0, 0.5], ["Pd", "1c", 0.5, 0.5, 0], ["Pd", "1d", 0.5, 0.5, 0.5]], "relaxed_in": "r²SCAN", "starting_structure": "a calculated one from the Alexandria database"}, "ground_state": {"method": "r²SCAN", "program": "dft", "energy_above_hull_meV_per_atom": 46, "magnetic_order": "none"}, "notes_on_the_results": {"notes": ["The free electrons' plasma energy is 4.15 eV (4.0 across c and 4.4 along c). The mean ε₁ first rises through zero at 3.92 eV, but with an ε₂ of 4.0 that is too damped to count as a plasmon. With such a loss a zero counts only if its width is under a fifth of its energy, and this one's width is more than that energy. The lowest zero that is sharp, or has little loss, is the plasmon at 9.85 eV.", "Up to 8 eV, the mean ε₂ of the transitions between bands has a local peak of 6.1 at 6.2 eV. It is already over 1 at 0.3 eV, the lowest energy that is looked at, so no onset is given. A clear window, in which it stays under 1 just above the plasmon, is looked for only where the plasmon lies under 5 eV.", "Between 0.5 and 5 eV, a small sphere of it in water absorbs with its most prominent peak at 3.31 eV, where its cross-section for each volume is 71 μm² per μm³ and ε is −1.8 + 4.1i. The sphere's plasmon needs ε₁ near −3.5 and a small ε₂."]}, "run_times": {"this_property": ["r²SCAN single point with independent-particle optics (8 atoms, 392 k-points, 196-point k-mesh for the optics, 146 bands, k·p interpolation between the k-points): 79 s on 4 vCPUs (AMD EPYC)."]}}